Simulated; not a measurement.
{"formula": "CuHg2InS4", "space_group": "Pmn2_1", "property": "surface energy and work function", "of": {"face": "(1 0 0)", "terminations": ["CuInS2, with S at 1.89 Å beneath it as cut", "S, with 2 Hg at 0.11 Å beneath it as cut"]}, "method": {"name": "r²SCAN on a slab", "program": "dft", "known_error": "In our r²SCAN tests, work functions were 0.2 eV too low on average and up to 0.7 (37 faces of 16 crystals), and five elements' mean surface energies within 21% of measurement; compounds' are untested."}, "notes": ["The surface stress is rough: in our test on one face of a metal, it went from 0.8 to 1.9 N/m with the mesh and the thickness.", "The cut breaks 4.3 Hg–S (2.57 to 2.58 Å), 2.1 Cu–S (2.31 Å) and 2.1 In–S (2.50 Å) bonds per nm², for the two new faces together.", "The slab's two sides differ, so its energy and stress are their means, and any pair of numbers is in the order of the terminations.", "The slab is bare and stoichiometric. A learned potential (PET-OMat) chose its cut and starting positions, from which r²SCAN relaxed it, with its middle held. A reconstruction may have been missed, and no other thickness was tried.", "The values leave out spin–orbit coupling.", "The remaining notes are on the crystal's structure and ground state.", "r²SCAN puts Cu's and Ag's filled d levels too high, so such a compound's gap is typically 0.6 to 1.1 eV too narrow, and can close."], "caution": "Some of these results are doubtful; see the notes after them.", "values": {"mean_surface_energy_J_per_m2": 0.34, "work_function_eV": null, "mean_tensile_surface_stress_averaged_over_directions_N_per_m": 0.0, "outer_atoms_move_out_from_slab_middle_A": [{"Cu": -0.54, "In": -0.53, "S": 0.16}, {"S": -0.08}]}, "structure": {"cell": {"a": 8.022, "b": 7.059, "c": 6.648}, "sites": [["Cu", "2a", 0, 0.1621, 0], ["Hg", "4b", 0.2488, 0.3318, 0.4942], ["In", "2a", 0, 0.8377, 0.4979], ["S", "2a", 0, 0.1577, 0.6538], ["S", "2a", 0, 0.8601, 0.1239], ["S", "4b", 0.2359, 0.3202, 0.1069]], "relaxed_in": "r²SCAN", "starting_structure": "a calculated one from the Alexandria database", "slab": {"atoms": 32, "thickness_A": 16.0, "surface_cell": {"a": 6.65, "b": 7.06, "gamma": 90.0}}}, "ground_state": {"method": "r²SCAN", "program": "dft", "energy_above_hull_meV_per_atom": 15, "magnetic_order": "none"}, "notes_on_the_results": {"notes": ["The crystal has next to no gap, but the slab has one of 0.51 eV, and its Fermi level is taken at the middle of that. So its levels are unreliable, and aren't given as values.", "The atoms of so soft a crystal can stay where the learned potential left them, with forces under the limit, so the outer atoms' moves are unsure."]}, "run_times": {"this_property": ["The learned potential PET-OMat, first guess at the structure, which DFT may not use (16 atoms): 16 s on 4 vCPUs (AMD EPYC).", "The learned potential PET-OMat, screening and relaxations of candidate slabs, 3 runs (at most 112 atoms): from 57 s (1 face) to 6.8 min (13 faces) on 16 vCPUs (AMD EPYC), summing to 8.9 min.", "r²SCAN relaxation in a fixed cell, 3 runs (32 atoms, cell with vacuum): from 80 s (30 k-points, 5 steps) to 2.0 min (24 k-points, 5 steps) on 16 vCPUs (AMD EPYC), summing to 5.0 min.", "r²SCAN single point, 6 runs: from 44 s (16 atoms, 630 k-points) to 2.3 min (32 atoms, 72 k-points, cell with vacuum) on 16 vCPUs (AMD EPYC), summing to 7.8 min.", "r²SCAN single point with band energies, 3 runs (32 atoms, cell with vacuum): from 2.3 min (63 k-points, bands at 16 k-points) to 3.5 min (54 k-points, bands at 14 k-points) on 16 vCPUs, summing to 8.7 min.", "Together these used 8.1 vCPU-hours.", "These runs were for 3 cuts of its faces together."]}}